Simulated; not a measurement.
{"formula": "La2O3", "space_group": "P-3m1", "property": "relaxed structure and ground state", "method": {"name": "HSEsol", "program": "dft", "in_general": "The crystal is relaxed with density functional theory in a plane-wave PAW code, using HSEsol, a hybrid of PBEsol with a quarter of exact exchange at short range, with spin. DFT starts from a learned potential's guess (PET-MAD or PET-OMat) where that lies near the starting structure, and from the starting structure too where the guess goes far. A few collinear magnetic orders are tried wherever a moment survives, and the relaxation keeps the starting symmetry unless such an order lowers it. All this is at 0 K, for perfectly ordered crystals, without zero-point energy, spin–orbit coupling, a Hubbard U or long-range dispersion forces. Here r²SCAN relaxes each crystal first and searches its magnetic orders. HSEsol then relaxes it again on a coarser k-mesh, and its energy is corrected to the usual mesh by the change that r²SCAN shows between the two. In HSE06, where we tested it, that leaves an error of about 2 meV per atom in an insulator, and up to 20 in a metal. Where both functionals give a crystal no moments and a gap of over 0.15 eV, and r²SCAN shows that the coarser mesh displaces its structure, that is corrected in the same way.", "caveats": ["HSEsol keeps HSE06's screening length, which HSE06's authors chose partly by its agreement with 13 solids' measured band gaps, and this crystal may have been among them."]}, "structure": {"cell": {"a": 3.897, "c": 6.047}, "sites": [["La", "2d", "1/3", "2/3", 0.246], ["O", "1a", 0, 0, 0], ["O", "2d", "1/3", "2/3", 0.646]], "relaxed_in": "HSEsol", "starting_structure": "a calculated one from the Materials Project", "before_relaxation": {"space_group": "P-3m1", "cell": {"a": 3.931, "c": 6.112}, "sites": [["La", "2d", "1/3", "2/3", 0.2462], ["O", "1a", 0, 0, 0], ["O", "2d", "1/3", "2/3", 0.6459]]}}, "values": {"volume_Å3_per_atom": 15.9, "density_g_per_cm3": 6.8, "formation_energy_eV_per_atom": -3.592, "band_gap_eV": 5.19, "least_direct_gap_eV": 5.29, "magnetic_order": "none"}, "notes_on_the_results": {"notes": ["Relaxed La₂O₃: space group P-3m1, 5 atoms in the primitive cell, 15.90 Å³ per atom, 6.80 g/cm³", "Neighbours: La has 7 O (3 at 2.34, 1 at 2.42 and 3 at 2.70 Å) [1 more O at 3.63 Å]. O1 has 6 La at 2.70 Å. O2 has 4 La (3 at 2.34 and 1 at 2.42 Å). The shortest La–La distance is 3.73 Å.", "Formation energy: −3.592 eV per atom, from double hcp La (space group P6_3/mmc) and O₂ molecules.", "Magnetism: no moments.", "r²SCAN had relaxed the crystal to 16.43 Å³ per atom.", "Band gap (HSEsol): 5.19 eV, indirect, from a point near k = (0.25, 0.25, 0.5) to K. The least direct gap is 5.29 eV, at K. On this structure r²SCAN's gap is 4.22 eV, and its least direct gap is 4.33 eV. Here k is in the reciprocal axes of the conventional cell."]}, "run_times": {"this_calculation": ["r²SCAN single point, 4 runs (5 atoms): from 3 s (48 k-points) to 6 s (450 k-points) on 4 vCPUs, summing to 17 s.", "r²SCAN relaxation (5 atoms, 144 k-points, 6 steps): 5 s on 4 vCPUs (Intel Xeon 6975P-C).", "HSEsol relaxation (5 atoms, 48 k-points, 6 steps): 24 s on 16 vCPUs (AMD EPYC).", "r²SCAN single point with band energies, 4 runs (5 atoms, 144 k-points): from 3 s (bands at 21 k-points) to 4 s (bands at 33 k-points) on 4 vCPUs (AMD EPYC), summing to 15 s.", "HSEsol single point with band energies (5 atoms, 75 k-points, bands at 5 k-points): 16 s on 16 vCPUs (Intel Xeon).", "Together these used 13 vCPU-minutes."]}}